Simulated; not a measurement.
{"formula": "Hf3Zr3GaBi2", "space_group": "P-62m", "property": "relaxed structure and formation energy", "method": {"name": "r²SCAN", "program": "dft", "known_error": "On compounds other than oxides and halides in our tests, it missed measured formation enthalpies by 0.06 eV per atom and volumes by 1.6% on average. Its competing phases and elements may have used any of our builds. Put on one zero, their energies agreed within 0.13 meV per atom in nine of ten, but about one magnetic run in fifty ended in another state."}, "notes": ["A learned potential took the relaxation's first steps, and DFT finished it. No distortion of lower symmetry was looked for, except any that an order of spins or orbitals brings, so the crystal may be unstable against one.", "The values with spin–orbit coupling rest on a further run, with no atom moved. All the others leave it out. In our tests on four compounds of Pb, formation energies lay 0.12 eV per atom below measured enthalpies on average without the coupling, and 0.03 below with it.", "The hull is built from a list of measured and predicted phases of these elements, in the same method. Most of those were relaxed by a learned potential and then loosely by DFT, which in a few left the potential's cell as it was.", "In our tests the cohesive energies of 22 transition metals missed by 0.4 eV per atom on average, and a compound carries its elements' errors in proportion.", "Without spin–orbit coupling, which lowers free atoms of Tl, Pb, Bi and Po, the cohesive energy is too high.", "The states at the Fermi level are averaged over about 0.1 eV."], "structure": {"cell": {"a": 7.677, "c": 3.958}, "sites": [["Hf", "3f", 0.3901, 0, 0], ["Zr", "3g", 0.7598, 0, 0.5], ["Ga", "1a", 0, 0, 0], ["Bi", "2d", "1/3", "2/3", 0.5]], "relaxed_in": "r²SCAN", "before_relaxation": {"source": "a calculated one from the Open Quantum Materials Database", "space_group": "P-62m", "cell": {"a": 7.726, "c": 3.938}, "sites": [["Hf", "3f", 0.3896, 0, 0], ["Zr", "3g", 0.7583, 0, 0.5], ["Ga", "1a", 0, 0, 0], ["Bi", "2d", "1/3", "2/3", 0.5]]}}, "values": {"formation_energy_eV_per_atom": -0.385, "energy_above_hull_meV_per_atom": 94, "cohesive_energy_eV_per_atom": 5.22, "band_gap_eV": 0.0, "states_at_fermi_level_per_eV_per_atom": 0.3, "unenhanced_sommerfeld_coefficient_mJ_per_K2_per_mol_of_atoms": 0.7, "density_g_per_cm3": 10.66, "volume_Å3_per_atom": 22.45, "magnetic_order": "none", "formation_energy_with_spin_orbit_eV_per_atom": -0.363, "band_gap_with_spin_orbit_eV": 0.0, "states_at_fermi_level_with_spin_orbit_per_eV_per_atom": 0.3, "dimensions_of_bonding": 3, "is_polar": false, "nearest_neighbours_Å": {"Zr–Ga": 2.71, "Zr–Bi": 2.98, "Hf–Ga": 2.99}, "neighbours": {"Hf": "1 Ga at 2.99 Å, 4 Bi at 3.09 Å and 6 Zr (4 at 3.28 and 2 at 3.46 Å)", "Zr": "2 Ga at 2.71 Å (94° apart), 2 Bi at 2.98 Å, 2 Zr at 3.19 Å and 6 Hf (4 at 3.28 and 2 at 3.46 Å)", "Ga": "6 Zr at 2.71 Å and 3 Hf at 2.99 Å", "Bi": "3 Zr at 2.98 Å and 6 Hf at 3.09 Å"}, "shortest_distances_of_other_pairs_Å": {"Hf–Hf": 3.96, "Ga–Ga": 3.96, "Bi–Bi": 3.96}, "lowest_mixture_of_other_formulas": [{"formula": "Zr5GaBi3", "space_group": "P6_3/mcm", "share_of_atoms": 0.6, "formation_energy_eV_per_atom": -0.586, "structure_is_by_analogy": true}, {"formula": "Hf", "share_of_atoms": 0.2}, {"formula": "Hf2Ga", "space_group": "I4/mcm", "share_of_atoms": 0.1, "formation_energy_eV_per_atom": -0.466, "structure_is_from": "the Materials Project"}, {"formula": "Hf6GaBi2", "space_group": "P-62m", "share_of_atoms": 0.1, "formation_energy_eV_per_atom": -0.335, "structure_is_from": "Alexandria"}], "energy_above_that_mixture_meV_per_atom": 47}, "notes_on_the_results": {"notes": ["The formation energy is relative to hcp Hf, ω-Zr (lower in r²SCAN than its usual form), α-Ga and rhombohedral Bi.", "The crystal lies 94 meV per atom above another structure of this formula, one from OQMD in space group P-62m too but with its atoms arranged differently. That structure has a formation energy of −0.479 eV per atom and 22.3 Å³ per atom, and is listed with 9 atoms in its primitive cell. On its own mesh of k-points, that structure's gap is zero in r²SCAN.", "No lower state came from starting with parallel spins."]}, "run_times": {"relaxation_and_ground_state": ["The learned potential PET-MAD, first guess at the structure, which DFT may not use (9 atoms): 13 s on 4 vCPUs (AMD EPYC).", "r²SCAN single point, 5 runs (9 atoms): from 15 s (225 k-points, light settings) to 37 s (637 k-points) on 4 vCPUs (Intel Xeon), summing to 2.2 min.", "r²SCAN relaxation (9 atoms, 250 k-points, 6 steps): 49 s on 4 vCPUs (Intel Xeon).", "r²SCAN single point with band energies (9 atoms, 250 k-points, bands at 128 k-points): 31 s on 16 vCPUs (Intel Xeon).", "r²SCAN single point with density of states (9 atoms, 128 k-points, 1,024-point k-mesh for the density of states): 52 s on 4 vCPUs (Intel Xeon).", "r²SCAN+SOC single point with density of states (9 atoms, 128 k-points, 1,024-point k-mesh for the density of states): 38 s on 16 vCPUs (Intel Xeon).", "Together these used 35 vCPU-minutes."]}}